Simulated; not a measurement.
{"formula": "Sr6Ag2O", "space_group": "P2_1/c", "property": "Bader charges", "method": {"name": "r²SCAN, with Bader's analysis of the density", "program": "our DFT code", "known_error": "In our tests on over 100 crystals, our DFT code's and VASP's mean charges of an element differed by 0.01 e in the median, and by about 0.3 e at most, in perchlorates, where our DFT code's match a calculation with all the electrons."}, "notes": ["Sites are numbered by element in the order of the structure's list, and are given only where an element's atoms differ by 0.05 e or more.", "A Bader charge is not an oxidation state: in a salt it's usually smaller, and in an alloy it also counts how the atoms share the space.", "Our own script averages the atoms' charges, and gives any maximum of the density on a bond between two like atoms of a non-metal or metalloid to those atoms.", "Electrons between the atoms, as in an electride, count as an atom's unless the density has a maximum there."], "values": {"mean_charges_e": {"Sr": 1.1, "Ag": -2.51, "O": -1.6}, "charges_of_unlike_sites_e": {"Sr1": 1.13, "Sr2": 1.05, "Sr3": 1.13}, "mean_basin_volumes_Å3": {"Sr": 27.8, "Ag": 62.1, "O": 19.3}}, "structure": {"cell": {"a": 7.288, "b": 8.162, "c": 12.523, "beta": 123.59}, "sites": [["Sr", "4e", 0.1196, 0.0287, 0.2353], ["Sr", "4e", 0.2154, 0.7029, 0.0574], ["Sr", "4e", 0.3554, 0.1666, 0.0537], ["Ag", "4e", 0.2923, 0.1023, 0.7524], ["O", "2a", 0, 0, 0]], "relaxed_in": "r²SCAN", "starting_structure": "a calculated one from the Alexandria database"}, "ground_state": {"method": "r²SCAN", "program": "our DFT code", "energy_above_hull_meV_per_atom": 59, "magnetic_order": "none"}, "run_times": {"this_property": ["Our DFT code, r²SCAN single point with Bader charges (18 atoms, 144 k-points): 18 s on 16 vCPUs (AMD EPYC)."]}}